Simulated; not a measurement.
{"formula": "NiAuBi2", "space_group": "P-3m1", "property": "optical response and colour of a metal", "method": {"name": "r²SCAN", "program": "dft", "known_error": "In our tests on 21 metals, its reflectance near 633 nm missed the measured one by 4 percentage points in the median, but by 19 to 28 in copper, TiN and AuAl₂, and in an earlier test by 38 in VN."}, "notes": ["The spectrum is that of independent particles, without local fields or spin–orbit coupling. The free electrons' damping isn't calculated, but taken as 0.1 eV. The transitions between bands are smeared by 0.1 eV, and their lifetimes, which would smooth peaks and dips, are left out.", "A reflectance is a flat surface's at normal incidence, and the colour is that of its mirror reflection in daylight. They and ε are means over polarisations. The film is free-standing and has that mean ε, and the sunlight is AM1.5G. The sphere is far smaller than the wavelength, and a value for a range is a mean over photon energy. The dip is the lowest clear local minimum from 390 to 750 nm, and its place is only rough.", "r²SCAN puts the filled d bands of Au too high, so any transitions from them begin too low, in a true metal by some tenths of an eV.", "The lowest plasmon is taken as the first energy at which ε₁ rises through zero with an ε₂ under 2, or under 5 if that zero is sharp. The strongest peak of energy loss can lie far higher. Over 8 eV ε₁ often grazes zero, so the plasmon can be many eV wide, and another zero could have counted. Its energy hasn't been tested against measurement."], "values": {"unscreened_plasma_energy_of_free_electrons_eV": 5.61, "least_unscreened_plasma_energy_over_polarisations_eV": 4.41, "polarisation_of_plasmon_and_onset": "across c", "lowest_plasmon_eV": 14.03, "interband_onset_eV": null, "reflectance_percent": {"450 nm": 67, "550 nm": 65, "633 nm": 64, "650 nm": 65}, "permittivity_at_633_nm": {"ε1": -8.3, "ε2": 25}, "dip_in_reflectance": {"wavelength_nm": 610, "reflectance_percent": 63}, "interband_ε2": {"0.5 eV": 66, "0.75 eV": 62, "1 eV": 66, "1.25 eV": 49, "1.5 eV": 31, "2 eV": 25, "3 eV": 14, "5 eV": 6.0}, "plasmonic_quality_−ε1/ε2_at_633_nm": 0.33, "colour_CIELAB": {"L*": 85, "a*": 0, "b*": -2, "C*": 2}, "sunlight_absorbed_by_an_opaque_piece_percent": 30, "daylight_through_a_10_nm_film_percent": 16, "width_of_hyperbolic_range_eV": 0.0, "absorption_of_a_small_sphere_in_water_um2_per_um3": {"400 to 700 nm": 11, "700 to 1350 nm": 3.2}, "mean_interband_ε2_from_800_to_2500_nm": 55}, "structure": {"cell": {"a": 4.36, "c": 5.457}, "sites": [["Ni", "1a", 0, 0, 0], ["Au", "1b", 0, 0, 0.5], ["Bi", "2d", "1/3", "2/3", 0.2098]], "relaxed_in": "r²SCAN", "starting_structure": "a calculated one, made by putting other elements into a structure from the Materials Project or the Crystallography Open Database and relaxing it with the learned potential PET-OMat"}, "ground_state": {"method": "r²SCAN", "program": "dft", "energy_above_hull_meV_per_atom": 0, "magnetic_order": "none"}, "notes_on_the_results": {"notes": ["The free electrons' plasma energy is 5.61 eV (6.1 across c and 4.4 along c). The plasmon is given for light polarised across c, where the crystal conducts best. With the transitions between bands, the lowest plasmon lies at 14.03 eV, where that polarisation's ε₁ rises through zero and ε₂, with the free electrons' part, is 1.0.", "Up to 8 eV, the mean ε₂ of the transitions between bands has a local peak of 66 at 0.9 eV. For light polarised across c, the ε₂ of the transitions between bands is already over 1 at 0.3 eV, the lowest energy that is looked at, so no onset is given. A clear window, in which it stays under 1 just above the plasmon, is looked for only where the plasmon lies under 5 eV.", "At 633 nm, depending on the polarisation, it reflects 66% across c and 59% along c, a contrast of 7 points.", "The absorption of a small sphere of it in water has no strong, clear peak between 0.5 and 5 eV, but rises to 91 μm² per μm³ by 5 eV. The sphere's plasmon needs ε₁ near −3.5 and a small ε₂.", "From 0.61 eV to 0.99 eV, ε₁ is negative for one polarisation and positive for another. But to count as hyperbolic it has to be larger in size than ε₂ in both, and no such range is 0.05 eV wide. Within that stretch it comes nearest at 0.79 eV, where ε is −25 + 73i across c and 12 + 62i along c."]}, "run_times": {"this_property": ["r²SCAN single point with independent-particle optics (4 atoms, 800 k-points, 31 empty bands): 16 min on 4 vCPUs (AMD EPYC)."]}}